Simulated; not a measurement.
{"material": "amorphous Sc₀.₈Ho₀.₂O₁.₀₉N₀.₂₇ on monolayer WSe₂", "family": "amorphous insulators on monolayer channels", "design": {"channel": "WSe2", "host": "Sc", "guest": "Ho", "share": 0.2, "nitrogen": 0.2}, "what": "one cell of amorphous Sc₀.₈Ho₀.₂O₁.₀₉N₀.₂₇", "formula": "Ho9Sc36N13O48", "method": "Quenched from the melt with the learned potential PET-MAD, which also gave the vibrations, and relaxed with its cell in r²SCAN (our DFT code). The gap with vibrations is from one snapshot, so its difference from the gap at rest is noisy. A gap is at Γ. It passes over one filled level for every 20 anions, and up to as many empty ones that are spread over fewer than ten atoms. Our DFT code is version 0.2.0, and VASP is version 6.6.1, in our patched build r10. PET-MAD gives forces in two ways, as the gradient of its energy and by a quicker direct prediction, which needn't agree with it. This cell was quenched with the gradient, and the glasses in the method's own check against measurements with the direct forces. The optical permittivity is from r²SCAN in VASP.", "check_against_measurements": {"summary": "This method failed its check, against 20 barriers for holes by photoemission on MoS₂ and WS₂ of one or more layers. A change of insulator was 1.31 eV off (root mean square), where 0.5 was allowed and predicting no change gives 1.28. The values were 1.0 eV off, and the worst, one each of TiO₂ and ZnO, 2.5 eV. Three changes of channel on silica were 0.95 eV off, against 0.57. Six conduction edges by internal photoemission were from 0.4 eV too low to 1.4 eV too high. These figures are from before hydrogen was tethered to the anions in the melt. The channel's gap, which the barrier for electrons subtracts, is unchecked, as are the density, the permittivity and the bonds.", "properties": {}}, "known_limit": "Where our DFT code holds a lanthanide's 4f shell in the core, it uses pslibrary's PAW files with an added f projector. That projector was set by agreement with VASP, so a repeat in VASP isn't wholly independent.", "caveats": ["The learned potential treated Ho as Y. DFT has Ho with its 4f shell in the core, so the edges leave out any 4f levels.", "By our own rule, a cell is partly crystallised if its cations' strongest Bragg peak is over half a perfect crystal's. Glassy ones have 0.15 to 0.4 of it, and some lie between.", "The hybrid's gaps of these glasses can miss those of real films by about 2 eV either way. Silica's is 9.9 eV against a measured 8.9 (Afanas'ev and Stesmans, 2000)."], "quench_ps": 13.8, "partly_crystallised": false, "density_g_cm3": 4.862, "optical_permittivity_zz": 4.715, "gap_ev": {"r2scan": 3.126, "hse06": 4.021, "dielectric_dependent_pbe0": 4.454, "dielectric_dependent_pbe0_with_vibrations": 4.437}, "cations": {"Ho": {"anions_around": 6.333, "median_bond_angstrom": 2.331}, "Sc": {"anions_around": 5.5, "median_bond_angstrom": 2.12}}, "largest_force_left_ev_angstrom": 0.042, "structure_from_learned_potential": {"lattice_angstrom": [[11.168, 0.0, 0.0], [0.0, 11.168, 0.0], [0.0, 0.0, 11.168]], "sites_fractional": [["O", 0.4126, 0.1923, 0.9547], ["Sc", 0.207, 0.1132, 0.5468], ["Sc", 0.5578, 0.2942, 0.016], ["O", 0.5006, 0.1305, 0.2626], ["Ho", 0.123, 0.9128, 0.1105], ["Ho", 0.5382, 0.2783, 0.5698], ["Ho", 0.8479, 0.4994, 0.8293], ["Sc", 0.7372, 0.2221, 0.8167], ["Sc", 0.4371, 0.0207, 0.6632], ["Sc", 0.8954, 0.6943, 0.5892], ["O", 0.7919, 0.7084, 0.1645], ["O", 0.5427, 0.8724, 0.6218], ["O", 0.2256, 0.2052, 0.3916], ["O", 0.3408, 0.457, 0.9103], ["O", 0.6807, 0.2448, 0.381], ["O", 0.2861, 0.7041, 0.5005], ["O", 0.7465, 0.5725, 0.6539], ["Sc", 0.6299, 0.7167, 0.6612], ["O", 0.1746, 0.1288, 0.7339], ["O", 0.791, 0.0424, 0.4847], ["O", 0.5979, 0.0868, 0.7597], ["N", 0.7853, 0.827, 0.6792], ["O", 0.571, 0.6745, 0.2115], ["Sc", 0.1689, 0.4669, 0.8613], ["Sc", 0.6966, 0.9906, 0.6318], ["N", 0.451, 0.3948, 0.4227], ["O", 0.5582, 0.0785, 0.5267], ["O", 0.4544, 0.9221, 0.096], ["O", 0.0306, 0.7908, 0.4987], ["N", 0.2945, 0.9462, 0.5602], ["O", 0.5072, 0.8844, 0.3369], ["O", 0.2142, 0.4326, 0.687], ["Sc", 0.5152, 0.5629, 0.3632], ["Sc", 0.6721, 0.8108, 0.2772], ["Sc", 0.8413, 0.6128, 0.3272], ["Sc", 0.2838, 0.3702, 0.3371], ["O", 0.9103, 0.2192, 0.1577], ["N", 0.9207, 0.5341, 0.4741], ["O", 0.6751, 0.1564, 0.9932], ["Sc", 0.0619, 0.4588, 0.585], ["O", 0.2003, 0.8294, 0.9475], ["Sc", 0.3573, 0.7628, 0.8638], ["Sc", 0.9927, 0.3549, 0.0472], ["O", 0.7399, 0.2995, 0.621], ["O", 0.3865, 0.3344, 0.1685], ["O", 0.729, 0.9331, 0.949], ["O", 0.3907, 0.6759, 0.0126], ["Sc", 0.5376, 0.3058, 0.2842], ["Ho", 0.3629, 0.5577, 0.6295], ["O", 0.1695, 0.4849, 0.4294], ["Sc", 0.413, 0.7527, 0.1684], ["Sc", 0.4281, 0.8251, 0.4877], ["Ho", 0.3269, 0.2804, 0.7895], ["N", 0.1342, 0.3376, 0.1987], ["O", 0.0328, 0.04, 0.933], ["Sc", 0.074, 0.7132, 0.8592], ["Sc", 0.3802, 0.0047, 0.233], ["O", 0.6617, 0.3431, 0.1559], ["Sc", 0.5414, 0.5153, 0.8666], ["N", 0.6941, 0.5014, 0.3477], ["N", 0.7131, 0.5956, 0.9406], ["Sc", 0.2539, 0.2411, 0.0748], ["Sc", 0.8051, 0.3276, 0.2632], ["O", 0.9989, 0.5978, 0.7109], ["N", 0.3451, 0.5903, 0.2555], ["O", 0.2586, 0.8376, 0.244], ["Sc", 0.6378, 0.0705, 0.37], ["Sc", 0.763, 0.7626, 0.9915], ["O", 0.0341, 0.083, 0.4746], ["O", 0.4877, 0.6625, 0.7674], ["Ho", 0.8964, 0.9281, 0.8164], ["O", 0.3783, 0.946, 0.8269], ["O", 0.0019, 0.3025, 0.6448], ["Sc", 0.065, 0.1765, 0.294], ["Ho", 0.5382, 0.0206, 0.9427], ["Sc", 0.761, 0.4539, 0.5198], ["Ho", 0.926, 0.9288, 0.4001], ["Sc", 0.1751, 0.809, 0.6012], ["Sc", 0.9621, 0.6314, 0.0957], ["O", 0.7891, 0.7707, 0.4072], ["O", 0.4681, 0.4111, 0.7036], ["N", 0.8891, 0.4759, 0.1788], ["Sc", 0.685, 0.5354, 0.1229], ["Sc", 0.2081, 0.6711, 0.3385], ["O", 0.3718, 0.1859, 0.6263], ["N", 0.8866, 0.3104, 0.8929], ["Sc", 0.0198, 0.2108, 0.8129], ["N", 0.0367, 0.5435, 0.9565], ["N", 0.9443, 0.7844, 0.9717], ["O", 0.2398, 0.6854, 0.7498], ["O", 0.5294, 0.4796, 0.0449], ["Ho", 0.8327, 0.0574, 0.0896], ["Sc", 0.1829, 0.9822, 0.8363], ["O", 0.8581, 0.1015, 0.7236], ["O", 0.9465, 0.2947, 0.3864], ["O", 0.23, 0.0768, 0.1477], ["Sc", 0.8937, 0.1925, 0.5474], ["O", 0.0735, 0.8701, 0.7444], ["O", 0.6299, 0.3578, 0.8646], ["Sc", 0.0332, 0.4526, 0.3081], ["Sc", 0.3616, 0.5068, 0.0879], ["O", 0.5202, 0.6588, 0.5158], ["O", 0.7387, 0.9744, 0.2423], ["O", 0.0477, 0.6463, 0.2541], ["O", 0.9927, 0.9984, 0.2275], ["N", 0.1482, 0.2963, 0.9281]]}, "structure_after_r2scan": {"lattice_angstrom": [[11.08, -0.11, -0.048], [-0.11, 11.272, 0.145], [-0.048, 0.145, 11.085]], "sites_fractional": [["O", 0.4152, 0.1946, 0.9514], ["Sc", 0.2052, 0.1137, 0.5483], ["Sc", 0.5628, 0.2936, 0.0123], ["O", 0.4991, 0.1263, 0.2542], ["Ho", 0.1184, 0.9093, 0.113], ["Ho", 0.5371, 0.2776, 0.5675], ["Ho", 0.8452, 0.4987, 0.8303], ["Sc", 0.7396, 0.2243, 0.8123], ["Sc", 0.4364, 0.0218, 0.6618], ["Sc", 0.8946, 0.6945, 0.5923], ["O", 0.7901, 0.71, 0.1646], ["O", 0.5412, 0.873, 0.6229], ["O", 0.2222, 0.2071, 0.3921], ["O", 0.3437, 0.4635, 0.8991], ["O", 0.6757, 0.2429, 0.3823], ["O", 0.2815, 0.7037, 0.5041], ["O", 0.7438, 0.5729, 0.6545], ["Sc", 0.63, 0.7175, 0.6571], ["O", 0.177, 0.1294, 0.7377], ["O", 0.788, 0.042, 0.4859], ["O", 0.5993, 0.0873, 0.7602], ["N", 0.787, 0.8274, 0.6818], ["O", 0.5675, 0.6753, 0.2133], ["Sc", 0.1681, 0.4714, 0.8556], ["Sc", 0.6956, 0.9908, 0.6356], ["N", 0.452, 0.3906, 0.4191], ["O", 0.5562, 0.0807, 0.5273], ["O", 0.4651, 0.9119, 0.0926], ["O", 0.0258, 0.7957, 0.5009], ["N", 0.2931, 0.9473, 0.5573], ["O", 0.5131, 0.8904, 0.3407], ["O", 0.2166, 0.4348, 0.6844], ["Sc", 0.5156, 0.5602, 0.3643], ["Sc", 0.6709, 0.8122, 0.2757], ["Sc", 0.8457, 0.6194, 0.3286], ["Sc", 0.2813, 0.3727, 0.3352], ["O", 0.9049, 0.219, 0.1617], ["N", 0.9207, 0.5353, 0.4772], ["O", 0.6781, 0.1575, 0.9947], ["Sc", 0.0616, 0.4597, 0.5841], ["O", 0.2031, 0.8284, 0.9527], ["Sc", 0.3593, 0.7656, 0.8643], ["Sc", 0.9935, 0.3562, 0.047], ["O", 0.7401, 0.2977, 0.6226], ["O", 0.3818, 0.3336, 0.1667], ["O", 0.7332, 0.9363, 0.9487], ["O", 0.3884, 0.6707, 0.0102], ["Sc", 0.531, 0.2993, 0.2819], ["Ho", 0.3641, 0.5631, 0.637], ["O", 0.1669, 0.4842, 0.4267], ["Sc", 0.4083, 0.7449, 0.1644], ["Sc", 0.4259, 0.8265, 0.4876], ["Ho", 0.3264, 0.2847, 0.7866], ["N", 0.1299, 0.3352, 0.1983], ["O", 0.0339, 0.0386, 0.9384], ["Sc", 0.076, 0.7154, 0.8626], ["Sc", 0.3847, 0.994, 0.2243], ["O", 0.6572, 0.3442, 0.1573], ["Sc", 0.5441, 0.5151, 0.8641], ["N", 0.6961, 0.5043, 0.3475], ["N", 0.7189, 0.5964, 0.943], ["Sc", 0.2538, 0.2355, 0.0749], ["Sc", 0.8005, 0.3247, 0.2639], ["O", 0.0003, 0.5968, 0.713], ["N", 0.3402, 0.5817, 0.2534], ["O", 0.2617, 0.8323, 0.244], ["Sc", 0.6343, 0.0674, 0.3696], ["Sc", 0.764, 0.7646, 0.9902], ["O", 0.0291, 0.0843, 0.4772], ["O", 0.4898, 0.6648, 0.7682], ["Ho", 0.9006, 0.9297, 0.8176], ["O", 0.3803, 0.948, 0.8285], ["O", 0.006, 0.3002, 0.6435], ["Sc", 0.058, 0.1795, 0.2988], ["Ho", 0.5423, 0.0236, 0.9427], ["Sc", 0.76, 0.4549, 0.5206], ["Ho", 0.9205, 0.9325, 0.4023], ["Sc", 0.1732, 0.8101, 0.6025], ["Sc", 0.9586, 0.629, 0.0941], ["O", 0.7872, 0.7697, 0.4095], ["O", 0.4714, 0.4122, 0.6994], ["N", 0.8853, 0.4744, 0.1772], ["Sc", 0.6833, 0.536, 0.1277], ["Sc", 0.2066, 0.6639, 0.3406], ["O", 0.3717, 0.1867, 0.6271], ["N", 0.8905, 0.3106, 0.89], ["Sc", 0.0227, 0.2102, 0.8146], ["N", 0.0381, 0.5436, 0.9583], ["N", 0.9467, 0.7857, 0.974], ["O", 0.2398, 0.6854, 0.7538], ["O", 0.529, 0.4788, 0.0423], ["Ho", 0.8361, 0.0584, 0.0889], ["Sc", 0.1875, 0.9843, 0.8439], ["O", 0.8599, 0.1019, 0.7263], ["O", 0.9433, 0.2974, 0.3894], ["O", 0.2378, 0.0646, 0.1332], ["Sc", 0.8926, 0.1932, 0.5492], ["O", 0.077, 0.8738, 0.7479], ["O", 0.6393, 0.3629, 0.8627], ["Sc", 0.0297, 0.4509, 0.3059], ["Sc", 0.3591, 0.5018, 0.0818], ["O", 0.5165, 0.6602, 0.5137], ["O", 0.7436, 0.9754, 0.2444], ["O", 0.0441, 0.6459, 0.2548], ["O", 0.9958, 0.001, 0.2298], ["N", 0.1521, 0.2997, 0.9273]]}, "run_times": ["r²SCAN and HSE06 on the channel in our DFT code, 2 runs (3 to 12 atoms): 24 to 45 s each on 16 vCPUs (AMD EPYC, Intel Xeon).", "melt and quench of the film with PET-MAD, 16 runs (139 atoms): 805 to 3,148 s each on 4 vCPUs (AMD EPYC, Intel Xeon).", "relaxation of the sheet on the film with PET-MAD and D3, 16 runs (175 atoms): 411 to 931 s each on 4 vCPUs (AMD EPYC).", "r²SCAN+rVV10 relaxation of the stack in our DFT code, 16 runs (175 atoms): 119 to 485 s each on 16 vCPUs (AMD EPYC, Intel Xeon).", "melt, quench and vibrations of the glass with PET-MAD, on its energy's gradient, 6 runs (106 atoms): 2,208 to 3,934 s each on 4 vCPUs (AMD EPYC, Intel Xeon).", "r²SCAN relaxation of the glass in our DFT code, 6 runs (106 atoms): 107 to 271 s each on 16 vCPUs (AMD EPYC).", "levels of the glass in our DFT code, once with HSE06 and twice with dielectric-dependent PBE0, 6 runs (106 atoms): 242 to 672 s each on 16 vCPUs (AMD EPYC, Intel Xeon)."]}